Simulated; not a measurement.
{"formula": "Y4CN", "space_group": "Imma", "property": "electric field gradients and quadrupole couplings", "method": {"name": "r²SCAN", "program": "dft", "known_error": "In our tests on 74 crystals, 83 quadrupole couplings of various elements lay typically 10% from the measured ones, and within 25% four times in five, though small ones can be far off."}, "notes": ["The gradients are for atoms at rest. Vzz is the tensor's principal value of largest size. A coupling is the size of eQVzz/h, for the isotope's tabulated quadrupole moment Q (Stone, IAEA, INDC(NDS)-0833, 2021). A site's number counts its element's sites in the structure's order."], "caution": "Some of these results are doubtful; see the notes after them.", "structure": {"cell": {"a": 7.167, "b": 7.223, "c": 10.144}, "sites": [["Y", "8h", 0, 0.0175, 0.2427], ["Y", "8i", 0.2364, 0.25, 0.0074], ["C", "4a", 0, 0, 0], ["N", "4c", 0.25, 0.25, 0.25]], "relaxed_in": "r²SCAN", "starting_structure": "a calculated one from the Alexandria database"}, "values": {"sites": {"Y1": {"Vzz_1e21_V_per_m2": -3.1, "asymmetry": 0.48}, "Y2": {"Vzz_1e21_V_per_m2": 3.01, "asymmetry": 0.31}, "C": {"Vzz_1e21_V_per_m2": -0.53, "asymmetry": 0.09}, "N": {"Vzz_1e21_V_per_m2": -0.66, "asymmetry": 0.13, "Vzz_axis": "at 61° to its shortest bond (to Y)", "isotope": "14N", "quadrupole_coupling_size_MHz": 0.324, "highest_NQR_line_MHz": 0.254}}}, "ground_state": {"method": "r²SCAN", "program": "dft", "energy_above_hull_meV_per_atom": 40, "magnetic_order": "none"}, "notes_on_the_results": {"notes": ["Among the atoms of N, Vzz lies along 2 different directions.", "By Löwdin's projections, N's p orbital along the axis of Vzz holds 1.43 electrons, and the two across it 1.41 each on average. These counts move charge from anions to cations, so they compare only between sites with like neighbours, and to about 0.03 electron. In our tests an imbalance of under 0.2 electron followed the gradient poorly.", "At Y1, Y2 and C, a coarser mesh of k-points may change the gradient by up to a quarter, or by 0.04 × 10²¹ V/m² where it is small."]}, "run_times": {"this_property": ["r²SCAN single point with electric field gradients, 2 runs (12 atoms): 8 s (7×7×7 k-mesh) and 13 s (9×9×9 k-mesh) on 16 vCPUs (AMD EPYC).", "r²SCAN single point (12 atoms, 7×7×7 k-mesh): 10 s on 16 vCPUs (AMD EPYC).", "Together these used 8.3 vCPU-minutes."]}}